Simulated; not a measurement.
{"formula": "Ba6RhPdIn", "space_group": "P312", "property": "Bader charges", "method": {"name": "r²SCAN, with Bader's analysis of the density", "program": "our DFT code", "known_error": "In our tests on over 100 crystals, our DFT code's and VASP's mean charges of an element differed by 0.01 e in the median, and by about 0.3 e at most, in perchlorates, where our DFT code's match a calculation with all the electrons."}, "notes": ["A Bader charge is not an oxidation state: in a salt it's usually smaller, and in an alloy it also counts how the atoms share the space.", "Our own script averages the atoms' charges, and gives any maximum of the density on a bond between two like atoms of a non-metal or metalloid to those atoms.", "Electrons between the atoms, as in an electride, count as an atom's unless the density has a maximum there."], "values": {"mean_charges_e": {"Ba": 0.96, "Rh": -1.96, "Pd": -1.66, "In": -2.15}, "mean_basin_volumes_Å3": {"Ba": 42.6, "Rh": 45.9, "Pd": 46.5, "In": 87.5}}, "structure": {"cell": {"a": 8.063, "c": 7.736}, "sites": [["Ba", "6l", 0.0212, 0.3231, 0.7729], ["Rh", "1a", 0, 0, 0], ["Pd", "1c", "1/3", "2/3", 0], ["In", "1f", "2/3", "1/3", 0.5]], "relaxed_in": "r²SCAN", "starting_structure": "a calculated one from the Alexandria database"}, "ground_state": {"method": "r²SCAN", "program": "our DFT code", "energy_above_hull_meV_per_atom": 58, "magnetic_order": "none"}, "run_times": {"this_property": ["Our DFT code, r²SCAN single point with Bader charges (9 atoms, 252 k-points): 54 s on 4 vCPUs (AMD EPYC)."]}}